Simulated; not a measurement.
{"formula": "Cd2RhNpO8", "space_group": "Cmmm", "property": "band gap", "method": {"name": "HSE06, without phonons or spin–orbit coupling", "program": "dft", "known_error": "In our one test on a magnet of a 4d or 5d metal HSE06's gap was about 2 eV wider than the measured one, and in 44 magnetic insulators of 3d metals it missed by 0.7 eV on average."}, "notes": ["Whether the gap is direct is judged in the zone of the magnetic cell, which is twice as large as the crystal's primitive cell and folds its bands.", "Spin–orbit coupling, which is left out, may narrow this gap, as it does those of UO₃'s forms by 0.4 to 1.0 eV (Wei et al., 2025).", "Without it, HSE06's gaps for four of those are 0.3 to 1.3 eV wider than the measured ones.", "An atomic sphere holds only a third to three quarters of a 4d or 5d ion's spin.", "The remaining notes are on the crystal's structure and ground state.", "The magnetic orders were compared without spin–orbit coupling, which is strong on Rh, and can change which is lowest.", "r²SCAN can choose the wrong magnetic order, or give one to a crystal that really has none."], "caution": "Some of these results are doubtful; see the notes after them.", "structure": {"cell": {"a": 6.902, "b": 7.165, "c": 6.413}, "sites": [["Cd", "4k", 0, 0, 0.2394], ["Rh", "2b", 0.5, 0, 0], ["Np", "2c", 0.5, 0, 0.5], ["O", "4g", 0.2315, 0, 0], ["O", "4h", 0.2203, 0, 0.5], ["O", "8n", 0, 0.3203, 0.2468]], "relaxed_in": "r²SCAN", "starting_structure": "a calculated one from the Alexandria database"}, "values": {"band_gap_eV": 1.75, "gap_type": "indirect", "least_direct_gap_eV": 1.92, "band_gap_with_spin_orbit_eV": null, "sizes_of_the_largest_moments_within_atomic_spheres_μB": {"Rh": 0.8, "O": 0.41}}, "ground_state": {"method": "r²SCAN", "program": "dft", "energy_above_hull_meV_per_atom": 121, "band_gap_eV": 0.33, "band_gap_with_spin_orbit_eV": 0.29, "magnetic_order": "antiferromagnetic"}, "notes_on_the_results": {"notes": ["HSE06 can hold up moments and open a false gap in a compound of a 4d or 5d metal that is really a metal, as many ruthenates and molybdates are.", "HSE06 with spin–orbit coupling isn't set up here for magnets. The change that the coupling makes in r²SCAN would leave a gap of 1.71 eV, but what it does to this partly filled shell there needn't hold in HSE06."]}, "run_times": {"this_property": ["HSE06 single point with band energies (24 atoms, 30 k-points, bands at 6 k-points, spin-polarised): 7.3 min on 16 vCPUs (AMD EPYC)."]}}